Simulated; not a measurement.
{"formula": "BaMn(CO3)F2", "space_group": "P6_3/m", "property": "orbital make-up of the electronic states", "method": {"name": "r²SCAN+U (U = 1.7 eV on Mn), with Löwdin's projections of the states", "program": "our DFT code", "known_error": "In our tests on eleven compounds of Cr to Ni, VASP's U, which acts on other orbitals than our DFT code's, gave the d states 1 to 9 points more of the valence edge, in one made the lowest empty state another band's, and moved the d states' centre up by up to 0.4 eV and the anion's p down by up to 0.6 in the five where those were compared, while another choice of orbitals often changes a share by 10 to 60% of itself."}, "notes": ["Our DFT code projects the states on free atoms' orbitals, made orthogonal by Löwdin's method, and our own script averages over energy, so counts and shares are approximate.", "A shell's centre is the mean energy of the middle 80% of its filled states, over all its element's atoms, and its marks are the means around their 10% and 90% points. Its count includes its share of the bonds, so a formally empty shell has one too.", "What a shell has below the lowest energy that is counted, as in the 2s bands of N, O and F, is left out, so its count can be short.", "Energies are from the valence-band top, and states are counted down to −12 eV, or −17 for Ba 5p. A shell may have gaps between its marks, so its centre is a mean and needn't be a level. Weight in a distant band can pull a mark far out, and the centre too.", "The U lowers the filled states of the shell that it acts on and raises the empty ones, so these figures depend on its size.", "The shares of the highest filled and the lowest empty state are means over any states that are degenerate with them. Those within 0.3 eV can differ, since a flatter band nearby can outweigh that state.", "The rest of the states lies in shells that aren't named, such as most elements' outer s, or in no orbital, as between the atoms. Most metals' empty p shells aren't projected on, so their neighbours' counts and shares take in part of that weight.", "The empty d shell of Ba is projected on for the shares, and not for the counts.", "The d shell of Ba is wide enough to take in part of the neighbours' states, so its weight in the filled states can be too high.", "These states are calculated without spin–orbit coupling, which would split Ba 5p.", "The remaining notes are on the crystal's structure and ground state.", "In our tests on oxides of divalent Mn or Ni, the gap in r²SCAN with a U was mostly too narrow, by up to 1.8 eV.", "r²SCAN+U can choose the wrong magnetic order, or give one to a crystal that really has none."], "structure": {"cell": {"a": 4.916, "c": 9.855}, "sites": [["Ba", "2b", 0, 0, 0], ["Mn", "2c", "1/3", "2/3", 0.25], ["C", "2d", "2/3", "1/3", 0.25], ["O", "6h", 0.373, 0.1278, 0.25], ["F", "4f", "1/3", "2/3", 0.042]], "relaxed_in": "r²SCAN+U (U = 1.7 eV on Mn)", "starting_structure": "a measured one from the Crystallography Open Database"}, "values": {"filled_shells": {"Ba 5p": {"electrons_per_atom": 6.0, "centre_eV": -11.55, "lower_mark_eV": -11.8, "upper_mark_eV": -10.6}, "Mn 3d": {"electrons_per_atom": 5.2, "centre_eV": -2.23, "lower_mark_eV": -4.7, "upper_mark_eV": -0.3}, "C 2p": {"electrons_per_atom": 1.4, "centre_eV": -7.17, "lower_mark_eV": -7.7, "upper_mark_eV": -6.4}, "O 2p": {"electrons_per_atom": 4.9, "centre_eV": -4.5, "lower_mark_eV": -8.3, "upper_mark_eV": -1.9}, "F 2p": {"electrons_per_atom": 5.8, "centre_eV": -3.89, "lower_mark_eV": -4.8, "upper_mark_eV": -2.7}}, "shares_within_0.3_eV_of_the_valence_band_top_percent": {"Mn 3d": 59, "F 2p": 20, "O 2p": 18, "Ba 5d": 1, "the rest": 2}, "shares_within_0.3_eV_of_the_conduction_band_bottom_percent": {"Mn 3d": 38, "C 2p": 27, "Ba 5d": 14, "O 2p": 13, "F 2p": 2, "the rest": 5}, "shares_of_the_highest_filled_state_percent": {"Mn 3d": 60, "F 2p": 22, "O 2p": 15, "the rest": 2}, "shares_of_the_lowest_empty_state_percent": {"C 2p": 30, "Mn 3d": 30, "Ba 5d": 24, "O 2p": 12, "F 2p": 1, "the rest": 3}}, "ground_state": {"method": "r²SCAN+U", "program": "our DFT code", "energy_above_hull_meV_per_atom": 7, "magnetic_order": "antiferromagnetic"}, "notes_on_the_results": {"notes": ["The highest energy at which Ba 5p holds most of the states is −11.39 eV, and the next band begins 1.50 eV above that."]}, "run_times": {"this_property": ["Our DFT code, r²SCAN+U single point with density of states, 2 runs (32 atoms, 6×6×6 k-mesh, 12×12×12 k-mesh for the density of states, spin-polarised): 4.0 to 8.2 min each on 16 vCPUs (AMD EPYC).", "Of these, the runs added for the analysis of the shells used 65 vCPU-minutes.", "Of these, the runs added for the analysis of the band edges used 2.2 vCPU-hours."]}}